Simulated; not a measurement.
{"formula": "CrB", "space_group": "Cmcm", "property": "phonon-limited electrical resistivity", "method": {"name": "An attempt at harmonic phonons and their coupling to the electrons by linear response in r²SCAN, without spin–orbit coupling, and then at the Boltzmann equation, whose result our own script scales to the converged plasma energy", "program": "dft", "known_error": "In our tests it gave 0.35 to 1.6 times the measured resistivities of 37 compounds, and typically 0.85 times."}, "notes": ["Spin fluctuations are left out, and if they are strong here they would add to the resistivity.", "The remaining notes are on the crystal's structure and ground state.", "A real form can lie above another if it is made at high pressure or temperature. DFT can also misrank two forms, as r²SCAN puts rutile above anatase, and hcp Co above bcc.", "r²SCAN puts the magnetic metals Cr, Fe and Co too low in energy beside many of their compounds, so one that has been made can seem unstable, most of all where that element is among its competing phases."], "caution": "Some of these results are doubtful; see the notes after them.", "structure": {"cell": {"a": 2.905, "b": 7.815, "c": 2.912}, "sites": [["Cr", "4c", 0, 0.1453, 0.25], ["B", "4c", 0, 0.4351, 0.25]], "relaxed_in": "r²SCAN", "starting_structure": "a measured one from the Crystallography Open Database"}, "values": {"resistivity_300K_microohm_cm": null}, "ground_state": {"method": "r²SCAN", "program": "dft", "energy_above_hull_meV_per_atom": 7, "magnetic_order": "antiferromagnetic"}, "notes_on_the_results": {"notes": ["No value is given. The ground state has moments, which a run in PBEsol didn't keep, and this calculation is of the crystal without them.", "The run's numbers follow all the same. They may be far off.", "The DFT code relaxed the crystal again in r²SCAN, where its volume is 0.7% smaller. Linear response gave its harmonic phonons and their coupling to the electrons, on a mesh that stands for a supercell 12 Å wide. The electrons' smearing of 0.4 eV, with which the phonons were calculated, can hide a weak charge-density wave. For the sums over the Fermi surface, the phonons and their coupling were interpolated onto a much denser mesh.", "By the Boltzmann equation, phonons give a perfect crystal 13.5 μΩ cm at 300 K, as the inverse of its mean conductivity. It is 21.8 along a, 13.6 along b and 9.83 along c.", "Carriers, in r²SCAN: a plasma energy of 5.45 eV, 0.62 states per eV per atom at the Fermi level, and a root mean square speed of 0.39 × 10⁶ m/s. The plasma energy is a root mean square over directions. It is 4.35 along a, 5.24 along b and 6.53 along c.", "Scattering: λ = 0.42, and λ_tr = 0.44 with each collision counted by how much it turns the current. Half of λ_tr comes from phonons under 35.1 meV. The lifetime, by Drude's formula, is 12.2 fs.", "In μΩ cm, the resistivity is 1207 λ_tr over the square of the plasma energy in eV, times 0.81 for how fully 300 K excites the phonons, and times 0.94 for the rest: the current favours the states that scatter least, and the bands change within kT of the Fermi level. With only the temperature and the phonons' excitation changed, as in Ziman's formula, it rises by 0.457% per K at 300 K, and falls to 0.66 μΩ cm at 77 K, where that formula errs high. Half of the resistivity at 77 K comes from phonons under 30.2 meV.", "The mean free path, weighted by the current, is 5.80 nm. A square wire 8 nm wide along c, the best of three directions at right angles, would have 15.4 μΩ cm, if its walls scatter every electron diffusely. Wires in other directions may differ: in our two tests on cubic metals, they gave up to 7% more in NiAl, and about twice as much in ReO₃.", "By Drude's formula, the resistivity is scaled from the plasma energy on the Fermi surface's mesh to the converged one. The mean free path isn't scaled, and its change with the mesh isn't given. With an eighth of the points on the mesh for the Fermi surface, the resistivity comes out 1% lower, and the wire's differs by under 1%. The full mesh's density of states is within 3% of the converged one. The phonons' own mesh wasn't refined. At q = (0, 0, 0.5), q = (0, 1, 0.5) and q = (0.5, 0.5, 0) in the reciprocal axes of the cell that is given, where a distortion would double the primitive cell, the phonons are merely interpolated, so an instability there could be missed.", "The remaining notes are on the crystal's structure and ground state.", "The crystal lies 7 meV per atom above another structure of this formula, one from the Materials Project in space group I4_1/amd.", "DFT often gives a metal weak moments that the real one lacks, so this one's may not be real."]}, "run_times": {"this_property": ["r²SCAN single point (4 atoms, 270 k-points): 5 s on 4 vCPUs (AMD EPYC).", "r²SCAN relaxation (4 atoms, 1,200 k-points, 9 steps): 13 s on 4 vCPUs (AMD EPYC).", "r²SCAN relaxation (4 atoms, 6,912 k-points, 4 steps): 11 s on 16 vCPUs (AMD EPYC).", "r²SCAN DFPT electron–phonon coupling with its ground state, Boltzmann resistivity and Eliashberg equations (4 atoms, 972 k-points, 36-point q-mesh, 18,432-point fine k- and q-mesh): 42 min on 16 vCPUs (AMD EPYC).", "Together these used 11 vCPU-hours."]}}